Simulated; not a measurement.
{"formula": "Nd2(C2O4)3·6H2O", "space_group": "P-1", "property": "relaxed structure and formation energy", "method": {"name": "r²SCAN+rVV10", "program": "our DFT code", "known_error": "On molecular and organic crystals with hydrogen in our tests, none with a Hubbard U, it put 14 formation energies 0.1 eV per atom below their measured enthalpies, and made volumes 5% too small, on average. Its competing phases and elements may have used any of our builds. Put on one zero, their energies agreed within 0.13 meV per atom in nine of ten, but about one magnetic run in fifty ended in another state."}, "notes": ["The hull is built from a list of measured and predicted phases of these elements, in the same method. Most of those were relaxed by a learned potential and then loosely by DFT, which in a few left the potential's cell as it was.", "The formation energy leaves out zero-point energy, which matters with so much hydrogen.", "A label such as H1 counts that element's sites, in the structure's order.", "The formation energy is relative to double hcp Nd, H₂ molecules, graphite and O₂ molecules.", "Our list of phases has no other structure of this formula, so none was compared.", "Nd is calculated as trivalent, with its 4f electrons held in the core, so their moment and levels are left out. Its PAW file is pslibrary's, regenerated with an added f projector that was set by agreement with VASP.", "Holding 4f in the core leaves false steps in formation energy from one lanthanide to the next. In our tests against measurement, and relative to La₂O₃, the sesquioxides in plain r²SCAN are bound too weakly by 0.4 eV for each Pr, 0.25 for Nd and 0.1 for Sm, and too strongly by up to 0.1 for Tb to Er and 0.2 for Tm. Gd's and Lu's, with 4f in the valence, are 0.15 and 0.2 too weak on that scale. The steps are smaller in alloys. The energy above the hull mostly cancels these steps. A frozen 4f shell overstates the lanthanides' contraction. In our r²SCAN tests against measured cells, insulators' volumes were typically 2% too large with Pr or Nd and 1 to 2% too small with Dy to Tm, against 0.5% too large with Y, La or Lu.", "The gap in r²SCAN+rVV10 is usually too narrow, but the 4f levels that are left out, above all Pr's and Tb's, can really lie inside a wide gap, and make the real one narrower still."], "values": {"formation_energy_eV_per_atom": -1.541, "energy_above_hull_meV_per_atom": 30, "band_gap_eV": 3.59, "gap_is_direct": false, "least_direct_gap_eV": 3.72, "density_g_per_cm3": 2.88, "volume_Å3_per_atom": 10.03, "magnetic_order_without_4f_moments": "none", "dimensions_of_bonding": 3, "is_polar": false, "nearest_neighbours_Å": {"H–O": 0.97, "C–O": 1.25, "Nd–O": 2.45}, "neighbours": {"Nd": "9 O at 2.45 to 2.56 Å", "H1, H2, H3, H4, H5 and H6": "1 O at 0.97 to 0.98 Å, facing 1 O at 1.80 to 1.91 Å (O–H···O 145 to 172°)", "C1, C2 and C3": "2 O at 1.25 to 1.26 Å (126° apart) and 1 C at 1.54 to 1.55 Å", "O1 and O7": "2 H at 0.97 to 0.98 Å (107 to 108° apart) and 1 Nd at 2.45 to 2.48 Å", "O2, O3, O4, O5 and O8": "1 C at 1.25 to 1.26 Å and 1 Nd at 2.45 to 2.52 Å", "O6": "1 C at 1.26 Å and 2 Nd at 2.56 Å", "O9": "2 H at 0.98 Å (106° apart)"}, "lowest_mixture_of_other_formulas": [{"formula": "H2O", "space_group": "R-3", "share_of_atoms": 0.474, "formation_energy_eV_per_atom": -1.067, "structure_is_from": "the Materials Project"}, {"formula": "Nd2(CO3)3", "space_group": "I2_13", "share_of_atoms": 0.368, "formation_energy_eV_per_atom": -2.448, "structure_is_by_analogy": true}, {"formula": "CO2", "space_group": "Pa-3", "share_of_atoms": 0.118, "formation_energy_eV_per_atom": -1.384, "structure_is_from": "the Materials Project"}, {"formula": "C", "share_of_atoms": 0.04}], "energy_above_that_mixture_meV_per_atom": 30}, "measured": ["Measured at an unlisted temperature: a = 6.036 Å, b = 7.603 Å, c = 8.906 Å, α = 98.39°, β = 99.74° and γ = 96.80° (Cao et al., Acta Crystallographica E, 2012; COD 2233786). The relaxed volume is 3.3% smaller. In the measured cell, the relaxed fractional coordinates put every atom but H within 0.16 Å of its measured place, and every H within 0.32 Å. A measured place of H is often rough, above all where it was found with X-rays, which hardly see H and put it too near the atom that it is bonded to.", "Measured: volume 10.37 Å³/atom (293 K, diffraction)."], "structure": {"cell": {"a": 5.965, "b": 7.493, "c": 8.815, "alpha": 98, "beta": 99.83, "gamma": 95.86}, "sites": [["Nd", "2i", 0.0082, 0.3133, 0.2929], ["H", "2i", 0.0399, 0.3614, 0.8784], ["H", "2i", 0.2107, 0.6868, 0.2167], ["H", "2i", 0.3567, 0.7418, 1.0107], ["H", "2i", 0.384, 0.9604, 0.2879], ["H", "2i", 0.4161, 0.0928, 0.7971], ["H", "2i", 0.4598, 0.6446, 0.8724], ["C", "2i", 0.0828, 0.0648, 0.9681], ["C", "2i", 0.1214, 0.9809, 0.4867], ["C", "2i", 0.4457, 0.5254, 0.5719], ["O", "2i", 0.0649, 0.6113, 0.2102], ["O", "2i", 0.133, 0.2247, 0.0401], ["O", "2i", 0.152, 0.0012, 0.8481], ["O", "2i", 0.2024, 0.8527, 0.5439], ["O", "2i", 0.2185, 0.0832, 0.4087], ["O", "2i", 0.2308, 0.4889, 0.5545], ["O", "2i", 0.3191, 0.6559, 0.9135], ["O", "2i", 0.4216, 0.4015, 0.3054], ["O", "2i", 0.4223, 0.8725, 0.2058]], "relaxed_in": "r²SCAN+rVV10", "before_relaxation": {"source": "a measured one from the Crystallography Open Database", "space_group": "P-1", "cell": {"a": 6.036, "b": 7.603, "c": 8.906, "alpha": 98.39, "beta": 99.74, "gamma": 96.8}, "sites": [["Nd", "2i", 0.0092, 0.3073, 0.2955], ["H", "2i", 0.039, 0.356, 0.842], ["H", "2i", 0.18, 0.671, 0.222], ["H", "2i", 0.355, 0.735, 0.991], ["H", "2i", 0.395, 0.95, 0.274], ["H", "2i", 0.435, 0.12, 0.777], ["H", "2i", 0.448, 0.654, 0.882], ["C", "2i", 0.0789, 0.0661, 0.9686], ["C", "2i", 0.1203, 0.9841, 0.4886], ["C", "2i", 0.446, 0.528, 0.5705], ["O", "2i", 0.0617, 0.5983, 0.2077], ["O", "2i", 0.1296, 0.2244, 0.0432], ["O", "2i", 0.1426, 0.0083, 0.8469], ["O", "2i", 0.1993, 0.8586, 0.5447], ["O", "2i", 0.2188, 0.0888, 0.4155], ["O", "2i", 0.2313, 0.4968, 0.5518], ["O", "2i", 0.3226, 0.6728, 0.9049], ["O", "2i", 0.4212, 0.3988, 0.3085], ["O", "2i", 0.422, 0.8693, 0.2099]]}}, "notes_on_the_results": {"notes": ["DFT reaches this structure both by itself and after a learned potential has taken the relaxation's first steps. No distortion of lower symmetry was looked for, except any that an order of spins or orbitals brings, so the crystal may be unstable against one.", "Through its 9 O, Nd shares an edge with 1 Nd. That count leaves out C.", "The relaxed crystal is itself among the listed phases, one from the Materials Project, and the Materials Project or the COD lists a sample in its space group.", "No moments survive from a start with parallel spins.", "The band gap is indirect, from the zone-boundary point k = (0.5, 0, 0) to the zone-boundary point k = (0, 0.5, −0.5). The least direct gap lies at the zone-boundary point k = (0.5, 0, 0). Here k is in the reciprocal axes of the conventional cell."]}, "run_times": {"relaxation_and_ground_state": ["The learned potential PET-OMat, first guess at the structure, which DFT may not use (38 atoms): 16 s on 4 vCPUs (AMD EPYC).", "Our DFT code, r²SCAN+rVV10 single point, 2 runs (38 atoms, 24 k-points, spin-polarised): 9 to 11 s each on 16 vCPUs (AMD EPYC).", "Our DFT code, r²SCAN+rVV10 relaxation, 4 runs (38 atoms): from 9 s (24 k-points, 2 steps) to 25 s (24 k-points, 11 steps) on 16 vCPUs (AMD EPYC), summing to 68 s.", "Our DFT code, r²SCAN+rVV10 single point with band energies, 2 runs (38 atoms, 24 k-points): 16 s (bands at 76 k-points) and 19 s (bands at 105 k-points) on 16 vCPUs (AMD EPYC).", "Together these used 34 vCPU-minutes."]}}